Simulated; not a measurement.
{"formula": "Rb4Ac3BiS8", "space_group": "R-3m", "property": "relaxed structure and formation energy", "method": {"name": "r²SCAN+rVV10", "program": "dft", "known_error": "On compounds with a large volume per atom in our tests, it missed measured formation enthalpies by 0.06 eV per atom and volumes by 1.7% on average."}, "notes": ["A learned potential took the relaxation's first steps, and DFT finished it. No distortion of lower symmetry was looked for, except any that an order of spins or orbitals brings, so the crystal may be unstable against one.", "The values with spin–orbit coupling rest on a further run, with no atom moved. All the others leave it out. In our tests on four compounds of Pb, formation energies lay 0.12 eV per atom below measured enthalpies on average without the coupling, and 0.03 below with it.", "The hull is built from a list of measured and predicted phases of these elements, in the same method. Most of those were relaxed by a learned potential and then loosely by DFT, which in a few left the potential's cell as it was.", "Without spin–orbit coupling, which lowers free atoms of Tl, Pb, Bi and Po, the cohesive energy is too high.", "A label such as Rb1 counts that element's sites, in the structure's order.", "The formation energy is relative to bcc Rb, rhombohedral Bi, fcc Ac and orthorhombic S₈.", "Our list of phases has no other structure of this formula, so none was compared.", "Actinium has no stable isotope, so this crystal is radioactive.", "Without spin–orbit coupling, the gap in r²SCAN+rVV10 of a compound of Pb, Bi or Po can be far wider than the real one, as it is in PbTe and Bi₂Te₃.", "With spin–orbit coupling a gap in r²SCAN+rVV10 is usually too narrow, so it needn't be nearer the real one than the gap without."], "caution": "Some of these results are doubtful; see the notes after them.", "structure": {"cell": {"a": 8.722, "c": 22.906}, "sites": [["Rb", "3a", 0, 0, 0], ["Rb", "9e", 0.5, 0, 0], ["Bi", "3b", 0, 0, 0.5], ["Ac", "9d", 0.5, 0, 0.5], ["S", "6c", 0, 0, 0.2364], ["S", "18h", 0.1615, 0.8385, 0.5684]], "relaxed_in": "r²SCAN+rVV10", "before_relaxation": {"source": "a calculated one from the Alexandria database", "space_group": "R-3m", "cell": {"a": 8.782, "c": 23.241}, "sites": [["Rb", "3a", 0, 0, 0], ["Rb", "9e", 0.5, 0, 0], ["Bi", "3b", 0, 0, 0.5], ["Ac", "9d", 0.5, 0, 0.5], ["S", "6c", 0, 0, 0.2349], ["S", "18h", 0.1616, 0.8384, 0.5673]]}}, "values": {"formation_energy_eV_per_atom": -1.865, "energy_above_hull_meV_per_atom": 7, "cohesive_energy_eV_per_atom": 4.49, "band_gap_eV": 3.08, "density_g_per_cm3": 4.91, "volume_Å3_per_atom": 31.44, "magnetic_order": "none", "formation_energy_with_spin_orbit_eV_per_atom": -1.841, "band_gap_with_spin_orbit_eV": 2.52, "dimensions_of_bonding": 3, "is_polar": false, "nearest_neighbours_Å": {"Bi–S": 2.9, "Ac–S": 2.98, "Rb–S": 3.35}, "neighbours": {"Rb1": "6 S at 3.44 Å [RbS₆ octahedron, angles 82 to 98°]", "Rb2": "6 S (4 at 3.35 and 2 at 3.36 Å) [RbS₆ octahedron, angles 78 to 102°]", "Bi": "6 S at 2.90 Å [BiS₆ octahedron, angles 86 to 94°]", "Ac": "6 S (2 at 2.98 and 4 at 3.00 Å) [AcS₆ octahedron, angles 83 to 97°]", "S1": "3 Ac at 2.98 Å and 3 Rb at 3.36 Å", "S2": "1 Bi at 2.90 Å, 2 Ac at 3.00 Å and 3 Rb (2 at 3.35 and 1 at 3.44 Å)"}, "lowest_mixture_of_other_formulas": [{"formula": "RbAcS2", "space_group": "R-3m", "share_of_atoms": 0.75, "formation_energy_eV_per_atom": -2.184, "structure_is_by_analogy": true}, {"formula": "RbBiS2", "space_group": "R-3m", "share_of_atoms": 0.25, "formation_energy_eV_per_atom": -0.934, "structure_is_from": "the Materials Project"}], "energy_above_that_mixture_meV_per_atom": 7}, "notes_on_the_results": {"notes": ["Through its 6 S, Bi shares edges with 6 Ac. Through its 6 S, Ac shares edges with 2 Bi and 4 Ac. That count leaves out Rb.", "No moments survive from a start with parallel spins.", "Whether the band gap is direct is left open, since the calculated cell is nearly 4 copies of a smaller one, whose bands it folds together."]}, "run_times": {"relaxation_and_ground_state": ["The learned potential PET-MAD, first guess at the structure, which DFT may not use (16 atoms): 12 s on 4 vCPUs (AMD EPYC).", "r²SCAN+rVV10 single point, 2 runs (16 atoms): 53 s (16 k-points) and 2.8 min (25 k-points, spin-polarised) on 4 vCPUs (Intel Xeon).", "r²SCAN+rVV10 single point (16 atoms, 108 k-points): 19 s on 16 vCPUs (Intel Xeon).", "r²SCAN+rVV10 relaxation (16 atoms, 25 k-points, 5 steps): 91 s on 16 vCPUs (Intel Xeon).", "r²SCAN+rVV10 single point with band energies, 2 runs (16 atoms, 25 k-points): 24 s (bands at 36 k-points) and 44 s (bands at 45 k-points) on 16 vCPUs (Intel Xeon).", "r²SCAN+rVV10 single point with band energies (16 atoms, 25 k-points, bands at 7 k-points): 58 s on 4 vCPUs (Intel Xeon).", "r²SCAN+rVV10+SOC single point with band energies, 2 runs (16 atoms, 16 k-points): 42 s (bands at 9 k-points) and 17 min (with a search for the band edges over many further k-points) on 16 vCPUs.", "Together these used 5.8 vCPU-hours."]}}